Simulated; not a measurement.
{"property": "capture of carriers at a defect's level", "host": "hexagonal La₂O₃", "formula": "La2O3", "space_group": "P-3m1", "defect": "C on a site of La", "symbol": "C_La", "level": "(-1/-2)", "series": ["Capture at the levels of C_La in hexagonal La₂O₃", "Capture at the (-1/-2) level of C_La in hexagonal La₂O₃, alone and with a neighbouring defect", "Capture at the (-1/-2) level of defects on a site of La in hexagonal La₂O₃", "Capture at the (-1/-2) level of C on a cation's site, in several hosts"], "method": "Every value is calculated by DFT, and not measured, in our plane-wave PAW DFT code. Each is under its method's name: the screened hybrid HSE06; DD-r²SCAN, which is r²SCAN with a share of 1/ε∞ = 0.225 of unscreened exact exchange; the middle-range hybrid HISS; or plain r²SCAN, whose gap is too narrow. The cell has 120 sites, on r²SCAN's lattice, with one mean-value k-point and smooth cutoffs centred on 510 eV (HSE06 and HISS) and 540 eV (DD-r²SCAN and r²SCAN). Each charge's start came from a search of many sites, shapes and spins in r²SCAN and HSE06, on an earlier build. HSE06 relaxed those starts. To find two states that a downhill path joins, one charge's structure is then given the other charge and relaxed. Each method relaxed both states at those spins, and followed each along the line through the minima, with closed shells kept unpolarised. Lower electronic states were searched for at both minima's structures, and not at the other points. The points take a looser SCF tolerance than the default, which moved a test's energy by under 0.2 meV. Where the carrier leaves its orbital on the defect, the difference of the two curves is extended as a straight line. Levels have Kumagai and Oba's correction (Phys. Rev. B 89, 195205), and count from that method's own band edges. The ions beyond the cell are added, as a second vibration that a point charge displaces, to the relaxation energies, Huang–Rhys factors, light, barriers and cross-sections. Cross-sections follow Alkauskas, Yan and Van de Walle (Phys. Rev. B 90, 075202), on each method's anharmonic curves. All take HSE06's electron–phonon coupling with the bands within 26 meV of the edge, uncorrected for the cell's charge, and a point charge's Sommerfeld factor at HSE06's harmonic mean mass. That analysis is by our own code. There is no spin–orbit coupling, dispersion term, vibrational entropy or narrowing of the gap by vibrations.", "lab_check": {"result": "This kind missed most of the marks that were set before it was compared with measurements. Only its levels passed. The figures are HSE06's, mostly for Si, Ge and GaN, and no gate oxide or silicon nitride was checked.", "levels": "Passed in HSE06 and DD-r²SCAN, and missed in the other two. 55 of 57 were found, and missed by 0.13 eV on average (10% of the gap), and by up to 0.67. DD-r²SCAN's missed by 0.13, HISS's by 0.18 and r²SCAN's by 0.28. Differences within a host missed by 0.14 eV, which is 90% of their mean size, though those over 0.2 eV had the right sign in 93% of pairs. The only three in oxides (Ga₂O₃ and ZnO) were all about 0.4 eV too shallow (34 to 71% of their depth). HSE06's gaps of GaN and AlN are 8% too narrow, and the other hybrids' 5 to 16% too wide. Oxides' gaps may be further off.", "relaxation_energies": "Missed. 20 were too large by 0.17 eV on average (53% of the measured mean), as an offset and not a factor, and the other hybrids' were larger still. In GaN about 0.07 eV of that comes from how the measured ones are defined. Changes within a host were good to 28%, and those over 0.1 eV had the right sign in 96% of pairs. Ten phonon energies were 37% too low, largely as they leave out the ions beyond the cell.", "light": "Missed. All 16 energies were too low, by 0.45 eV on average (17%; DD-r²SCAN's missed by 12% and HISS's by 11%) and by up to 1.3 in ZnO, though changes over 0.2 eV within a host all had the right sign. Ten widths in GaN were within 11% on average, but their order was unreliable.", "cross_sections": "Missed badly. 30 of 44 got a value. The 16 that release under three times their relaxation energy were off by a median factor of 10, and by up to 10⁵. The other 14 were off by a median factor of about 6,000, and by up to 10¹⁰ or more, nearly all too low, as were all 7 at attractive centres.", "barriers": "Missed. The cross-sections' own had a value for only 11, which missed by 0.02 eV on average, or as much as their size. Of the 16 classical barriers on the curves, 8 were under 0.1 eV, and the rest were 0.12 to 2.3 eV. So a high barrier or a small cross-section here doesn't show that the real capture is slow."}, "known_error": "A random sample, of 69 levels of 25 defects, was repeated in HSE06 in a cell about twice as large, at one k-point. In gaps over 2 eV the levels moved by 0.3% of the gap on average, the relaxation energies by 1.5% of their mean and the barriers by 5% of theirs. In narrower gaps those were 1.3%, 7% and 27%, the last mostly in a few cases. Cross-sections typically moved under twofold, but at worst by over 10⁵ (in Ge). By the later, fuller set of those repeats, about one in nine distances between the minima, and one in seven Huang–Rhys factors, moved by 10% or more. Searching 26 crossings in all coordinates changed their barriers by about 20% of their mean, and lowered 5 by over 0.1 eV. In a small cell, VASP's HSE06 repeated 172 sums of the two relaxation energies to 0.3% of their mean in the wider gaps, and to 0.5% in the narrower. In one more it ended in another electronic state, and was 55% higher. A barrier that rests on an extended curve is rough. Searching 61 defects again, with three times the random moves, found a lower state at 7 of their 183 stable charges (4%).", "definitions": "Q is the mass-weighted distance along the straight line from the higher charge's minimum (x = 0) to the lower's (x = 1). A charge's relaxation energy is its energy at the other's structure above its own minimum. Its phonon energy is from the cell's curvature along Q about that minimum, and its Huang–Rhys factor counts the phonons in its relaxation. A barrier on the curves is the least classical energy at which the two states meet, with the carrier at its band's edge. Tunnelling or a crossing off the line can make a real activation energy far lower, and a repulsive centre's field adds to it. Marcus's is (released − λ)²/4λ, for the mean relaxation energy λ, where the two are within twofold. A capture is inverted if it releases more than the final charge's relaxation energy. Light's energies are vertical ones, between the level and that band's edge. They're given where they lie in the gap and both charges keep the carrier on the defect, and don't show that it glows. A width is at half height, for a Gaussian. It takes one vibration along the line for all those in the cell, and so is narrower than they would give wherever soft and stiff ones both take part. A cross-section is for direct capture by many phonons alone, into one final structure, and is the coefficient over √(3kT/m), with the density-of-states mass. It leaves out capture through excited or hydrogen-like states, other vibrations, Auger capture and light, so a real one can be far larger. The carrier is taken to be in its band, though many oxides trap holes by themselves. A host's atom between the sites, with an empty site beside it, has sometimes just swung aside by about 1 Å, with its bonds whole. A small v is a vacancy.", "notes_with_values_in_HSE06_unless_they_name_another_method": ["In this host HSE06 traps a hole with no defect, about 0.29 eV from its band's edge. So a defect binds one only by as much as its level is deeper than that.", "Some of these results are doubtful; see the notes after them."], "band_gap_eV": {"HSE06": 5.24, "DD-r²SCAN": 6.03, "HISS": 5.89, "r²SCAN": 4.23}, "level_above_valence_band_eV": {"HSE06": 4.4, "DD-r²SCAN": 4.83, "HISS": 4.99, "r²SCAN": 3.55}, "distance_between_the_minima_u½Å": {"HSE06": 3.29, "DD-r²SCAN": 3.15, "HISS": 3.23, "r²SCAN": 2.92}, "longest_move_of_an_atom_Å": {"HSE06": 0.28, "DD-r²SCAN": 0.28, "HISS": 0.28, "r²SCAN": 0.24}, "part_of_each_relaxation_energy_from_ions_beyond_the_cell_eV": 0.31, "states": [{"charge": -1, "net_spin_μB": 0, "structure_in_HSE06": "One C lies between the sites, with 2 O at 1.28 to 1.33 Å and 3 La at 2.64 to 3.13 Å. A 7-fold site of La is empty, 1.68 Å from the C. Of the host's other atoms, these have drawn together: O–La from 3.68 to 2.64 Å.", "relaxation_energy_eV": {"HSE06": 1.36, "DD-r²SCAN": 1.44, "HISS": 1.5, "r²SCAN": 1.24}, "phonon_energy_meV": {"HSE06": 28, "DD-r²SCAN": 30, "HISS": 29, "r²SCAN": 30}, "Huang_Rhys_factor": {"HSE06": 43.0, "DD-r²SCAN": 43.0, "HISS": 45.0, "r²SCAN": 36.0}}, {"charge": -2, "net_spin_μB": 1, "structure_in_HSE06": "One C lies between the sites, with 2 O at 1.36 to 1.41 Å and 3 La at 2.53 to 2.94 Å. A 7-fold site of La is empty, 1.86 Å from the C. Of the host's other atoms, these have drawn together: O–La from 3.68 to 2.60 Å.", "relaxation_is_a_rough_one_from_an_extended_curve_in": "HSE06, HISS and r²SCAN", "relaxation_energy_eV": {"HSE06": 1.18, "DD-r²SCAN": 1.22, "HISS": 1.32, "r²SCAN": 1.03}, "phonon_energy_meV": {"HSE06": 29, "DD-r²SCAN": 31, "HISS": 32, "r²SCAN": 29}, "Huang_Rhys_factor": {"HSE06": 35.0, "DD-r²SCAN": 34.0, "HISS": 37.0, "r²SCAN": 29.0}}], "electron_capture": {"reaction": "C_La(-1) + e⁻ → C_La(-2)", "centre": "repulsive", "energy_released_eV": {"HSE06": 0.84, "DD-r²SCAN": 1.2, "HISS": 0.9, "r²SCAN": 0.68}, "barrier_rests_on_an_extended_curve_in": "HSE06, HISS and r²SCAN", "barrier_on_the_curves_eV": {"HSE06": 0.03, "DD-r²SCAN": 0.0, "HISS": 0.04, "r²SCAN": 0.04}, "Marcus's_barrier_eV": {"HSE06": 0.04, "DD-r²SCAN": 0.0, "HISS": 0.05, "r²SCAN": 0.05}, "absorbed_light_that_frees_the_carrier_eV": {"HSE06": 2.2, "DD-r²SCAN": 2.64, "HISS": 2.4, "r²SCAN": 1.91}, "direct_multiphonon_cross_section_at_300_K_cm²": {"HSE06": 6.7e-16, "DD-r²SCAN": 2.1e-15, "HISS": 4.2e-16, "r²SCAN": 4.2e-16}, "its_range_among_the_hybrids_in_decades": 0.7, "in_HSE06": {"coupling_eV_per_u½Å": 0.038, "coupling_taken_at": "C_La(-2)", "Sommerfeld_factor_at_300_K": 0.052, "coefficient_at_300_K_cm³_per_s": 7.7e-09, "cross_section_cm²": {"150 K": 2.6e-16, "450 K": 9.8e-16}, "its_activation_energy_near_300_K_eV": 0.03}}, "hole_capture": {"reaction": "C_La(-2) + h⁺ → C_La(-1)", "centre": "attractive", "energy_released_eV": {"HSE06": 4.4, "DD-r²SCAN": 4.83, "HISS": 4.99, "r²SCAN": 3.55}, "Marcus's_barrier_eV": {"HSE06": 1.92, "DD-r²SCAN": 2.31, "HISS": 2.27, "r²SCAN": 1.28}, "emitted_light_eV": {"HSE06": 3.04, "DD-r²SCAN": 3.39, "HISS": 3.49, "r²SCAN": 2.31}, "its_width_at_0_K_eV": {"HSE06": 0.53, "DD-r²SCAN": 0.56, "HISS": 0.57, "r²SCAN": 0.52}, "doubts_on_the_cross_section": "In HSE06 the capture releases over three times its relaxation energy, where one vibration gives far too little, and other routes usually take over. An attractive centre often captures much faster through its hydrogen-like states.", "direct_multiphonon_cross_section_at_300_K_cm²": {"HSE06": "under 1e-24", "DD-r²SCAN": "under 1e-24", "HISS": "under 1e-24", "r²SCAN": "under 1e-24"}, "in_HSE06": {"coupling_eV_per_u½Å": 0.006, "coupling_taken_at": "C_La(-2)", "Sommerfeld_factor_at_300_K": 17.0}}, "agreement_between_methods": {"the_level_lies": {"in the gap's upper half": "HSE06, DD-r²SCAN, HISS and r²SCAN"}, "the_lower_barrier_on_the_curves_is": {"the electron's": "HSE06, DD-r²SCAN, HISS and r²SCAN"}, "the_electron's_capture_is": {"not inverted": "HSE06, DD-r²SCAN, HISS and r²SCAN"}, "the_hole's_capture_is": {"inverted": "HSE06, DD-r²SCAN, HISS and r²SCAN"}, "range_of_λ_among_the_hybrids_as_percent_of_its_mean": 11}, "atoms_in_HSE06": {"orbital_that_takes_the_carrier": "By Löwdin's projections at x = 0.5 and one k-point, which can make like atoms differ, it has 36% on C1 (mostly p), 16% on La2 (mostly d), 10% on O1 (mostly p), 9% on O2 (mostly p) and 6% on La1 (mostly d), and 2% on the half of the atoms that is furthest from the defect.", "bonds_and_near_distances_that_change_most_Å_from_-1_to_-2": ["O10–La3 2.649 → 2.909", "La5–O7 2.874 → 2.623", "La2–C1 2.805 → 2.556", "La2–O7 2.677 → 2.891", "La3–C1 3.131 → 2.944", "La4–O1 2.675 → 2.500"], "columns": "atom | place at x = 0, in Å from the defect's middle | move to x = 1, in Å | moments at x = 0 and 1, in μB | Bader charges likewise", "nearest_atoms": ["C1 | -0.76 -0.16 -0.33 | -0.18 -0.06 -0.02 | 0.00 0.41 | 1.13 0.56", "O1 | -0.96 -0.35 0.92 | -0.04 -0.04 0.08 | 0.00 0.11 | -1.35 -1.33", "O2 | -1.13 1.02 -0.81 | -0.03 0.08 0.01 | 0.00 0.11 | -1.35 -1.31", "O3 | 2.84 -1.05 1.10 | 0.01 -0.02 0.00 | 0.00 0.00 | -1.37 -1.37", "O4 | 0.76 2.62 1.12 | 0.03 0.01 0.03 | 0.00 0.00 | -1.36 -1.36", "La1 | -1.21 -1.09 -2.75 | 0.00 0.01 0.04 | 0.00 0.06 | 2.10 2.08", "La2 | -3.46 0.20 0.33 | 0.09 0.01 -0.02 | 0.00 0.15 | 2.11 2.03", "O5 | 2.95 1.51 -1.33 | 0.00 -0.03 0.00 | 0.00 0.00 | -1.45 -1.45", "La3 | -1.11 -3.22 0.22 | 0.00 0.13 0.03 | 0.00 0.01 | 2.14 2.13", "O6 | 0.88 -2.65 -1.28 | -0.03 0.02 0.00 | 0.00 0.01 | -1.43 -1.43", "O7 | -3.14 -2.05 -1.09 | -0.16 -0.20 -0.12 | 0.00 0.01 | -1.47 -1.47", "O8 | 0.76 0.07 -3.31 | 0.00 -0.01 -0.01 | 0.00 0.01 | -1.40 -1.41", "O9 | 0.77 0.15 3.72 | 0.02 0.01 0.02 | 0.00 0.00 | -1.40 -1.41", "La4 | -1.28 -0.91 3.52 | 0.00 0.06 -0.08 | 0.00 0.02 | 2.15 2.14", "O10 | -1.17 -5.49 -1.14 | 0.00 -0.12 -0.06 | 0.00 0.00 | -1.47 -1.47", "La5 | -3.20 -4.42 -2.71 | -0.02 0.02 0.00 | 0.00 0.00 | 2.12 2.12"]}, "curves_in_HSE06": {"columns": "x | Q in u½Å | the cell's energy in eV above its own minimum, of C_La(-1) | of C_La(-2). Brackets mark a point that the curve leaves out, as one charge's electrons are changing their state there or before it, and a dash one that wasn't obtained.", "points": ["-1.70 | -5.59 | 2.607 | –", "-1.24 | -4.07 | 1.395 | –", "-0.80 | -2.62 | 0.590 | –", "-0.37 | -1.23 | 0.133 | (1.107)", "0.00 | 0.00 | 0.000 | (0.811)", "0.25 | 0.82 | 0.062 | 0.511", "0.50 | 1.65 | 0.254 | 0.244", "0.75 | 2.47 | 0.582 | 0.065", "1.00 | 3.29 | 1.053 | 0.000", "1.37 | 4.52 | 2.031 | 0.158", "1.72 | 5.66 | 3.247 | 0.616", "2.07 | 6.82 | 4.766 | 1.414", "2.43 | 7.99 | 6.592 | 2.614"]}, "host_crystal": {"primitive_cell_Å": ["3.9352 0.0000 0.0000", "-1.9676 3.4080 0.0000", "0.0000 0.0000 6.1270"], "supercell_matrix": [[2, 4, 0], [2, -2, 0], [-1, -2, -2]], "nearest_image_Å": 13.6, "means_over_directions_in_r²SCAN": {"optical_permittivity": 4.45, "static_permittivity": 26.2, "mean_longitudinal_optical_phonon_meV": 64}, "masses_of_one_band_and_valley_in_HSE06": {"electron": {"density_of_states": 1.0, "harmonic_mean": 1.0}, "hole": {"density_of_states": 2.3, "harmonic_mean": 1.9}}}, "notes_on_the_results": {"notes_with_values_in_HSE06_unless_they_name_another_method": ["This C_La(-1) lies 0.02 eV above the lowest that was found at that charge. The level between the two charges' lowest states is at 4.42 eV from the valence band's edge.", "In C_La(-1), C has left its site.", "C_La(-1) is never the lowest charge (a negative U), by at least 0.04 eV: +1 and -3 are equal at 4.01 eV from the valence band's edge.", "In C_La(-2), C has left its site.", "C_La(-2) is never the lowest charge (a negative U), by at least 0.44 eV: +1 and -3 are equal at 4.01 eV from the valence band's edge.", "The search for starts, in HSE06 or r²SCAN, met a state a little under its own lowest C_La(-2), at this charge or another, in which the host had rearranged further or another defect had formed. That state wasn't taken as a start."]}, "run_times": ["HSE06 relaxation and search for lower electronic states in our DFT code, 3 runs (120 atoms): 22 to 28 s each on one H100.", "HSE06 in our DFT code: both charges' relaxations, the points of both curves, and the searches for lower electronic states (120 atoms): 152 s on one H100.", "HSE06 relaxation of the perfect supercell, and band edges in the primitive cell, in our DFT code (120 atoms): 19 s on one H200.", "HSE06 electron–phonon couplings with the band edges in our DFT code (120 atoms): 205 s on one H100.", "DD-r²SCAN in our DFT code: both charges' relaxations, the points of both curves, and the searches for lower electronic states (120 atoms): 202 s on one H100.", "DD-r²SCAN relaxation of the perfect supercell, and band edges in the primitive cell, in our DFT code (120 atoms): 19 s on one H200.", "HISS in our DFT code: both charges' relaxations, the points of both curves, and the searches for lower electronic states (120 atoms): 203 s on one H100.", "HISS relaxation of the perfect supercell, and band edges in the primitive cell, in our DFT code (120 atoms): 31 s on one H200.", "r²SCAN in our DFT code: both charges' relaxations, the points of both curves, and the searches for lower electronic states (120 atoms): 969 s on 32 vCPUs (AMD EPYC 9755).", "r²SCAN relaxation of the perfect supercell, and band edges in the primitive cell, in our DFT code (120 atoms): 18 s on 32 vCPUs (AMD EPYC)."]}